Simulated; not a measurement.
{"material": "A monolayer of NbOCl₂, of NbOI₂'s type", "series": ["A monolayer of NbOCl₂: the biaxial strain changes", "A monolayer of NbOCl₂: the strain along x (with y held) changes", "A monolayer of NbOCl₂: the strain along y (with x held) changes", "Monolayers of NbOI₂'s type, with X and Cl: the element X changes", "Monolayers of NbOI₂'s type, with Nb and X: the element X changes"], "method": "Plane-wave PAW DFT in VASP, with static nuclei and a dipole correction, for a free-standing layer. It's relaxed in r²SCAN+rVV10 at 700 eV and 8×6 k-points, and everything is relaxed again in each of r²SCAN, PBEsol and LDA. The polar form's lattice is relaxed. HSE06 gives single points on the r²SCAN+rVV10 structures, at 450 eV and 6×4 k-points. Levels are generalised Kohn–Sham ones, on the mesh and the lines of symmetry, or for HSE06 on its mesh and at the main method's edges and valleys. Spin–orbit coupling is left out unless it's named, and starts with spin were tried in r²SCAN+rVV10. The layer's type of structure is assumed, and it may never have been made in that form. The polar form is tested by shaking it and relaxing it again without symmetry, in one cell. A reversal is the same in every cell, on the polar form's lattice. Its path is a climbing-image elastic band without symmetry, by way of the lowest of several forms that lie midway between the polarities. Any other of those that lies under that band's top gets a band too, and the lowest top, to within 1%, is the barrier. It's tested for a lower way beside it, by its curvatures or, if it's a midway form, by a shake. HSE06's barrier is only the highest of its energies at the summits and wells of r²SCAN+rVV10's path, and not its own saddle's. Real layers switch by nuclei and moving walls, so the barrier gives no coercive field or Curie temperature. The FFT grids are set by hand, so that compared runs share them, and VASP warns wherever one is under its accurate size.", "definitions": "The layer has metal–oxygen chains along x, which halogens bridge along y, in a rectangular cell of 8 atoms. Its polar shift is the metals' along x, from midway between their oxygens. The pairing is the difference between the long and short metal–metal distances along y. The polarisation is the dipole per area, from Berry phases on the straight way from no shift, and the effective charge is a metal's share of that dipole over the shift. The barrier is the top of the path over the polar form, with that form's lattice held.", "known_errors": ["Against measurements, r²SCAN+rVV10's mean absolute error, as a share of their mean, is 0.4% for lattice constants (16 values; 8% in changes between like cases, with 15 of 16 the right way; mark met); 21% for polar displacements in the types of NbOI₂ and CuInP₂S₆ (8 values, mostly too low; 33% in changes between like cases, with 5 of 5 the right way; mark missed); 5% for the metals' pairing in NbOI₂'s type (3 values, mostly too high; 16% in changes between like cases, with 3 of 3 the right way; mark met); and it's right on whether one cell is polar, antipolar or centred for 17 of 17 compounds (mark met). The marks are our own, and were set beforehand. Nearly all those measurements are of bulk crystals, and some at room temperature. They don't include the lattices of SnS, SnSe, GeS or GeSe, on which the methods differ far more.", "Polarisations and barriers weren't checked against measurements. In an early sample of these monolayers, r²SCAN+rVV10's barriers differ from the RPA's by 4.6% (4 cases, mostly above, and 8% at worst). A barrier depends steeply on the lattice. Repeats with other shakes and four times the search found no lower form, and moved the relaxed barriers by up to 0.2 meV a cell in SnS, GeSe and In₂Se₃, and 2.5 meV (0.9%) in CuInP₂S₆.", "In an early sample, Quantum ESPRESSO differs from VASP by 0.1% (2 cases, mostly below, and 0.8% at worst) in the polarisation, and 3.0% (2 cases, and 47% at worst) in the barrier. Each such percentage is the sum of the differences' sizes over the sum of the values'. A later case can differ by more than the sample's worst.", "Band edges and gaps weren't checked against measurements. These methods' gaps, HSE06's included, are usually under a free layer's quasiparticle gap."], "verdict": {"r²SCAN+rVV10": "The polar form is a local minimum.", "r²SCAN": "The polar form is a local minimum.", "PBEsol": "The polar form is a local minimum.", "LDA": "The polar form is a local minimum.", "methods_agree_on_whether_it_has_a_stable_polar_form": "yes"}, "form_relaxed_from_a_polar_start": {"r²SCAN+rVV10": {"lattice_A": [3.866, 6.68], "thickness_A": 3.9, "polar_shift_A": 0.118, "pairing_A": 0.826}, "r²SCAN": {"lattice_A": [3.881, 6.712], "thickness_A": 3.9, "polar_shift_A": 0.133, "pairing_A": 0.839}, "PBEsol": {"lattice_A": [3.868, 6.65], "thickness_A": 3.86, "polar_shift_A": 0.115, "pairing_A": 0.796}, "LDA": {"lattice_A": [3.821, 6.59], "thickness_A": 3.85, "polar_shift_A": 0.061, "pairing_A": 0.776}, "r²SCAN+rVV10_bonds_A": ["Nb: 1 O at 1.82, 1 O at 2.05, 2 Cl at 2.44, 2 Cl at 2.53"], "polarisation_pC_per_m": {"r²SCAN+rVV10": 144.0, "r²SCAN": 158.0, "PBEsol": 146.0, "LDA": 83.0, "HSE06": 140.0}, "effective_charge_e": {"r²SCAN+rVV10": 9.8, "r²SCAN": 9.7, "PBEsol": 10.1, "LDA": 10.7, "HSE06": 9.6}, "gap_eV": {"r²SCAN+rVV10": 1.112, "r²SCAN": 1.138, "PBEsol": 0.771, "PBEsol with spin–orbit coupling": 0.77, "LDA": 0.642, "HSE06": 1.872}, "valence_and_conduction_edges_against_the_vacuum_above_eV": {"r²SCAN+rVV10": [-6.306, -5.195], "r²SCAN": [-6.291, -5.153], "PBEsol": [-5.929, -5.158], "PBEsol with spin–orbit coupling": [-5.929, -5.16], "LDA": [-6.114, -5.471], "HSE06": [-6.78, -4.908]}, "their_places": {"r²SCAN+rVV10": ["0.67 of the way from X to S", "Y"], "PBEsol with spin–orbit coupling": ["S", "Y"], "HSE06": ["0.67 of the way from X to S", "Y"]}}, "other_forms'_energies_on_that_lattice_meV_per_cell": {"with no polar shift": {"r²SCAN+rVV10": 36.99, "r²SCAN": 56.48, "PBEsol": 34.93, "LDA": 3.2, "HSE06": 76.54}, "with the cell's two metals shifted opposite ways": {"r²SCAN+rVV10": 9.0, "r²SCAN": 10.32, "PBEsol": 8.91, "LDA": 2.64}, "antipolar, with alternate rows of cells reversed": {"r²SCAN+rVV10": 0.3, "r²SCAN": 0.4, "PBEsol": 1.3, "LDA": 0.4}}, "other_forms'_energies_on_their_own_lattices_meV_per_cell": {"with no polar shift": {"r²SCAN+rVV10": 18.33, "r²SCAN": 27.16, "PBEsol": 16.91, "LDA": 1.65}, "with the cell's two metals shifted opposite ways": {"r²SCAN+rVV10": 4.42, "r²SCAN": 4.98, "PBEsol": 4.97, "LDA": 1.57}}, "reversal_with_the_lattice_held": {"barrier_meV_per_cell": {"r²SCAN+rVV10": 20.62, "r²SCAN": 30.43, "PBEsol": 19.62, "LDA": 2.68, "HSE06": 40.82}, "methods_agree_that_the_top_is_above_the_polar_form": "yes", "route": {"r²SCAN+rVV10": "By the form with the cell's two metals shifted opposite ways, with a top on each side of that.", "r²SCAN": "By the form with the cell's two metals shifted opposite ways, with a top on each side of that.", "PBEsol": "By the form with the cell's two metals shifted opposite ways, with a top on each side of that.", "LDA": "By the form with the cell's two metals shifted opposite ways, which is its top to within 0.5 meV."}, "r²SCAN+rVV10_path": {"note": "The second half is the first one's image.", "distance_over_all_atoms_A": [0.0, 0.04, 0.09, 0.14, 0.2, 0.26], "energy_meV_per_cell": [0.0, 2.7, 13.0, 20.6, 13.8, 9.0], "polar_shift_A": [0.12, 0.11, 0.08, 0.05, 0.02, 0.0], "bonds_at_the_top_A": ["Nb: 1 O at 1.82, 1 O at 2.05, 2 Cl at 2.44, 2 Cl at 2.52", "Nb: 1 O at 1.92, 1 O at 1.94, 2 Cl at 2.44, 2 Cl at 2.52"], "largest_force_left_at_the_top_eV_per_A": 0.003}}, "other_forms_in_larger_cells": {"search": "The learned potential PET-MAD relaxed 96 shaken starts in cells of 1×1, 2×1 and 1×2, on the polar form's lattice. r²SCAN+rVV10 then roughly relaxed its lowest other forms, which can lead back to one that is listed above.", "r²SCAN+rVV10": [{"space_group_within_0.1_A": "Pm", "size_of_its_step_V": 0.0, "thickness_A": 3.91}, {"space_group_within_0.1_A": "P2/m", "size_of_its_step_V": 0.0, "thickness_A": 3.91}]}, "r²SCAN+rVV10_structure_relaxed_from_a_polar_start": {"cell_A": [[3.8656, 0.0, 0.0], [0.0, 6.6802, 0.0], [0.0, 0.0, 18.0]], "fractional_positions": {"Nb": "0.0394 0.7809 0.5000; 0.0394 0.2191 0.5000", "O": "0.5090 0.7723 0.5000; 0.5090 0.2277 0.5000", "Cl": "0.0045 0.0000 0.6084; 0.0045 0.0000 0.3916; 0.9980 0.5000 0.5935; 0.9980 0.5000 0.4065"}}, "run_times": ["r²SCAN+rVV10 relaxation in VASP, 7 runs (8 to 16 atoms): 391 to 1,454 s each on 16 vCPUs (AMD EPYC, Intel Xeon).", "r²SCAN+rVV10 single point and bands in VASP (8 atoms): 464 s on 32 vCPUs (AMD EPYC).", "r²SCAN+rVV10 relaxation in VASP, 7 runs (8 to 16 atoms): 233 to 1,830 s each on 32 vCPUs (AMD EPYC).", "r²SCAN+rVV10 elastic band in VASP, 4 runs (8 atoms): 1,998 to 2,796 s each on 32 vCPUs (AMD EPYC).", "r²SCAN+rVV10 Berry phases in VASP (8 atoms): 1,993 s on 32 vCPUs (AMD EPYC).", "r²SCAN relaxation in VASP, 5 runs (8 to 16 atoms): 502 to 1,886 s each on 16 vCPUs (AMD EPYC).", "r²SCAN single point and bands in VASP (8 atoms): 540 s on 32 vCPUs (AMD EPYC).", "r²SCAN relaxation in VASP, 4 runs (8 atoms): 647 to 1,427 s each on 32 vCPUs (AMD EPYC, Intel Xeon).", "r²SCAN elastic band in VASP, 3 runs (8 atoms): 2,008 to 2,208 s each on 32 vCPUs (AMD EPYC, Intel Xeon).", "r²SCAN Berry phases in VASP (8 atoms): 1,442 s on 32 vCPUs (AMD EPYC).", "PBEsol relaxation in VASP, 9 runs (8 to 16 atoms): 272 to 1,451 s each on 16 vCPUs (AMD EPYC, Intel Xeon).", "PBEsol single point and bands in VASP (8 atoms): 445 s on 16 vCPUs (AMD EPYC).", "PBEsol single point and bands with spin–orbit coupling in VASP (8 atoms): 1,503 s on 32 vCPUs (AMD EPYC).", "PBEsol elastic band in VASP, 2 runs (8 atoms): 1,814 to 2,273 s each on 32 vCPUs (AMD EPYC).", "PBEsol Berry phases in VASP (8 atoms): 561 s on 32 vCPUs (AMD EPYC).", "LDA relaxation in VASP, 10 runs (8 to 16 atoms): 208 to 1,856 s each on 16 vCPUs (AMD EPYC, Intel Xeon).", "LDA single point and bands in VASP (8 atoms): 441 s on 16 vCPUs (AMD EPYC).", "LDA elastic band in VASP, 2 runs (8 atoms): 1,933 to 2,743 s each on 32 vCPUs (AMD EPYC).", "LDA Berry phases in VASP (8 atoms): 1,031 s on 32 vCPUs (AMD EPYC).", "HSE06 single point in VASP, 4 runs (8 atoms): 1,125 to 1,881 s each on 32 vCPUs (AMD EPYC, Intel Xeon).", "r²SCAN+rVV10 single points with spin in VASP (8 atoms): 1,060 s on 32 vCPUs (Intel Xeon).", "r²SCAN+rVV10 single points with spin in VASP (8 atoms): 1,756 s on 16 vCPUs (AMD EPYC).", "HSE06 Berry phases in VASP (8 atoms): 1,797 s on 16 vCPUs (AMD EPYC).", "a search for other forms with the learned potential PET-MAD (16 atoms): 84 s on 16 vCPUs (AMD EPYC).", "r²SCAN+rVV10 single points in VASP, 2 runs (8 to 16 atoms): 217 to 390 s each on 16 vCPUs (AMD EPYC)."]}